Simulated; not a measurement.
{"formula": "LiCe3S6", "space_group": "Cmc2_1", "property": "effective masses", "method": {"name": "r²SCAN without spin–orbit coupling or phonons, as the bare bands' conductivity masses, averaged over each edge's carriers at 300 K", "program": "The DFT code and BoltzTraP2 26.3.1"}, "notes": ["A carrier's mass is the harmonic mean over directions.", "The distance to the next band is the least at one k-point, among the states within 0.1 eV of the edge.", "The moments are held in their order, which a real crystal may have lost at 300 K. Another order, even of nearly the same energy, can halve or double a heavy mass.", "Values are capped at 50 mₑ. A heavier mass is only rough, and the interpolation's noise can make it far too light.", "Coordinates of k are in the reciprocal axes of the conventional cell.", "The remaining notes are on the crystal's structure and ground state.", "r²SCAN leaves the 4f electron of trivalent Ce at the Fermi level, which can make an insulator a metal. A partly filled 4f shell has several states in r²SCAN, and a calculation can end in one that is up to 0.1 eV per atom above the lowest.", "Beside the open 4f shell of trivalent Ce, Eu or Yb, the gap in r²SCAN usually opens at the 4f levels, and was 4 to 8 times too narrow in our tests on five oxides.", "r²SCAN can choose the wrong magnetic order, or give one to a crystal that really has none."], "caution": "Some of these results are doubtful; see the notes after them.", "values": {"electron_mass_mₑ": 48, "electron_masses_by_direction_mₑ": {"along a": 18, "along b": "over 50", "along c": "over 50"}, "electron_density_of_states_mass_mₑ": 22, "effective_density_of_conduction_states_at_300_K_per_cm3": 2.6e+21, "conduction_bottom_at": "zone-boundary point k = (0.5, 0.5, 0.5)", "distance_to_the_next_conduction_band_of_its_spin_eV": 0.1, "hole_mass_mₑ": "over 50", "hole_masses_by_direction_mₑ": {"along a": "over 50", "along c": "over 50", "along b": "over 50"}, "hole_density_of_states_mass_mₑ": 28, "effective_density_of_valence_states_at_300_K_per_cm3": 3.7e+21, "valence_top_at": "zone-boundary point k = (0.5, 0.5, 0.5)", "distance_to_the_next_valence_band_of_its_spin_eV": 0.65}, "structure": {"cell": {"a": 10.753, "b": 13.24, "c": 6.688}, "sites": [["Li", "4a", 0, 0.1909, 0], ["Ce", "4a", 0, 0.3914, 0.3789], ["Ce", "8b", 0.1799, 0.1048, 0.4681], ["S", "4a", 0, 0.0276, 0.183], ["S", "4a", 0, 0.2289, 0.6345], ["S", "8b", 0.1599, 0.4723, 0.6709], ["S", "8b", 0.1683, 0.2693, 0.1956]], "relaxed_in": "r²SCAN", "starting_structure": "a calculated one from the Alexandria database"}, "ground_state": {"method": "r²SCAN", "program": "dft", "energy_above_hull_meV_per_atom": 26, "magnetic_order": "antiferromagnetic", "kind_of_order_is_decided_in_this_method": false}, "notes_on_the_results": {"notes": ["Electrons, whose edge lies at the zone-boundary point k = (0.5, 0.5, 0.5): 18.5 mₑ along a, 140 along b and 860 along c, with a harmonic mean of 48.1. Their density-of-states mass, with all bands and valleys, is 21.9 mₑ. At the edge's own wavevector, the next band of its spin lies 0.15 eV higher. Among the states within 0.1 eV of the edge, that vertical distance falls to about 0.10 eV.", "Holes, whose edge lies at the zone-boundary point k = (0.5, 0.5, 0.5): 1000 mₑ along a, 3300 along c and 16000 along b, with a harmonic mean of 2200. Their density-of-states mass, with all bands and valleys, is 28.1 mₑ. At the edge's own wavevector, the next band of its spin lies 1.04 eV lower. Among the states within 0.1 eV of the edge, that vertical distance falls to about 0.65 eV.", "HSE06 puts the conduction bottom near k = (0.53, 0.03, 0), so the electrons' masses may differ from these.", "HSE06 puts the valence top at Γ, so the holes' masses may differ from these.", "The gap of these bands, 0.18 eV, is well under HSE06's, 0.50, so their edges may be other states than the real ones, or have other shapes.", "The conduction band may be cerium's 4f, which r²SCAN misplaces.", "The remaining notes are on the crystal's structure and ground state.", "The magnetic order is undecided, since the lowest states are too close to rank with confidence."], "on_the_method": {"known_error": "We have no test on magnets or on bands as narrow as its electrons' and holes', whose masses depend strongly on the functional, and whose real carriers often hop as small polarons."}}, "run_times": {"this_property": ["r²SCAN single point with band energies, 5 runs (20 atoms, 90 k-points, spin-polarised): from 26 s (bands at 2 k-points) to 5.8 min (bands at 320 k-points) on 16 vCPUs, summing to 11 min.", "BoltzTraP2, band interpolation and Boltzmann transport (20 atoms, 32 bands, 121 irreducible k-points): 8 s on 4 vCPUs (AMD EPYC).", "Together these used 3.0 vCPU-hours."]}}